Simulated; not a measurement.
{"formula": "Y5V2O12", "space_group": "C2/m", "property": "relaxed structure and formation energy", "method": {"name": "r²SCAN+U (U = 1 eV on V)", "program": "dft", "known_error": "On oxides and halides with a U in our tests, it missed measured formation enthalpies by 0.03 eV per atom and volumes by 1% on average."}, "notes": ["A learned potential took the relaxation's first steps, and DFT finished it. No distortion of lower symmetry was looked for, except any that an order of spins or orbitals brings, so the crystal may be unstable against one.", "The hull is built from a list of measured and predicted phases of these elements, in the same method. Most of those were relaxed by a learned potential and then loosely by DFT, which in a few left the potential's cell as it was.", "The energies of the metals with a U, and of O₂, F₂ and Cl₂, each have a shift that is fitted to measured formation enthalpies.", "A label such as Y1 counts that element's sites, in the structure's order.", "The formation energy is relative to hcp Y (ferromagnetic in r²SCAN+U, unlike the real metal; the moments lower it by about 40 meV per atom), V's fitted energy and O₂'s fitted energy.", "Our list of phases has no other structure of this formula, so none was compared.", "Its gap is called direct or indirect in the zone of the magnetic cell, which is twice as large as the crystal's primitive cell and folds its bands.", "In our tests on six oxides and oxyhalides of Ti or V with one d electron, the gap in r²SCAN with a U was 0.1 to 0.7 eV too narrow in three, but about 0.8 too wide in the three whose measured gaps are only 0.1 to 0.2 eV.", "r²SCAN+U can choose the wrong magnetic order, or give one to a crystal that really has none.", "A U can give moments to a compound with one d electron that really has none, as it does the metal SrVO₃, and VO₂, whose ions really pair."], "caution": "Some of these results are doubtful; see the notes after them.", "values": {"formation_energy_eV_per_atom": -3.51, "energy_above_hull_meV_per_atom": 11, "band_gap_eV": 0.91, "gap_is_direct": false, "least_direct_gap_eV": 1.15, "density_g_per_cm3": 5.09, "volume_Å3_per_atom": 12.68, "magnetic_order": "antiferromagnetic", "kind_of_order_is_decided_in_this_method": false, "net_moment_μB_per_formula_unit": 0.0, "dimensions_of_bonding": 3, "is_polar": false, "nearest_neighbours_Å": {"V–O": 1.84, "Y–O": 2.27}, "neighbours": {"Y1": "6 O (4 at 2.28 and 2 at 2.30 Å) [YO₆ octahedron, angles 78 to 102°]", "Y2 and Y3": "7 O at 2.27 to 2.39 Å", "V": "6 O (2 at 1.84, 2 at 1.89 and 2 at 2.00 Å) [VO₆ octahedron, angles 80 to 95°]", "O1": "2 V at 1.89 Å (90° apart) and 1 Y at 2.30 Å", "O2": "2 V at 2.00 Å (100° apart) and 2 Y at 2.28 and 2.31 Å", "O3": "4 Y (1 at 2.27, 2 at 2.28 and 1 at 2.29 Å)", "O4": "1 V at 1.84 Å and 3 Y (1 at 2.31 and 2 at 2.39 Å)"}, "shortest_distances_of_other_pairs_Å": {"V–V": 2.66, "Y–V": 3.29, "Y–Y": 3.45}, "lowest_mixture_of_other_formulas": [{"formula": "YVO4", "space_group": "I4_1/amd", "share_of_atoms": 0.474, "formation_energy_eV_per_atom": -3.222, "structure_is_from": "the Materials Project"}, {"formula": "Y2O3", "space_group": "Ia-3", "share_of_atoms": 0.395, "formation_energy_eV_per_atom": -3.96, "structure_is_from": "the Materials Project"}, {"formula": "YVO3", "space_group": "Pnma", "share_of_atoms": 0.132, "formation_energy_eV_per_atom": -3.285}], "energy_above_that_mixture_meV_per_atom": 11}, "structure": {"cell": {"a": 12.128, "b": 5.733, "c": 7.27, "beta": 107.52}, "sites": [["Y", "2a", 0, 0, 0], ["Y", "4i", 0.3068, 0, 0.1421], ["Y", "4i", 0.3113, 0, 0.6699], ["V", "4h", 0, 0.2318, 0.5], ["O", "4i", 0.001, 0, 0.6844], ["O", "4i", 0.4997, 0, 0.323], ["O", "8j", 0.1537, 0.2504, 0.0766], ["O", "8j", 0.1582, 0.2572, 0.5781]], "relaxed_in": "r²SCAN+U (U = 1 eV on V)", "before_relaxation": {"source": "a calculated one from the Alexandria database", "space_group": "C2/m", "cell": {"a": 12.26, "b": 5.8, "c": 7.345, "beta": 107.52}, "sites": [["Y", "2a", 0, 0, 0], ["Y", "4i", 0.3059, 0, 0.1417], ["Y", "4i", 0.3108, 0, 0.6701], ["V", "4h", 0, 0.2329, 0.5], ["O", "4i", 0.0006, 0, 0.6857], ["O", "4i", 0.4998, 0, 0.3226], ["O", "8j", 0.1535, 0.2505, 0.0761], ["O", "8j", 0.1594, 0.2574, 0.5792]]}}, "notes_on_the_results": {"notes": ["The relaxed crystal is itself among the listed phases, one from Alexandria.", "The magnetic order is undecided, since the lowest states are too close to rank with confidence.", "The gap depends on the order: in r²SCAN+U and on the same k-points, another state, with a net moment of 1.0 μB per formula unit, has a gap that is 0.13 eV narrower.", "Occupations of the d shells' natural orbitals, out of 1 for each spin, with U = 1 eV on V: V, majority 0.62, 0.39, 0.34, 0.26, 0.25 and minority 0.36, 0.33, 0.23, 0.22, 0.15."]}, "run_times": {"relaxation_and_ground_state": ["The learned potential PET-OMat, first guess at the structure, which DFT may not use (19 atoms): 14 s on 4 vCPUs (AMD EPYC).", "r²SCAN+U single point, 7 runs (19 atoms): from 9 s (100 k-points, light settings) to 43 s (48 k-points, spin-polarised) on 4 vCPUs (AMD EPYC), summing to 3.1 min.", "r²SCAN+U single point, 27 runs (spin-polarised): from 9 s (19 atoms, 120 k-points, light settings) to 2.7 min (38 atoms, 200 k-points) on 16 vCPUs, summing to 22 min.", "r²SCAN+U search for the lowest filling of the orbitals (19 atoms, 15 k-points, spin-polarised, light settings): 60 s on 4 vCPUs (AMD EPYC).", "r²SCAN+U relaxation, 5 runs (spin-polarised): from 85 s (19 atoms, 100 k-points, 7 steps) to 16 min (38 atoms, 108 k-points, 8 steps) on 16 vCPUs, summing to 29 min.", "r²SCAN+U single point with band energies, 2 runs (38 atoms, 200 k-points, spin-polarised): 2.1 min (bands at 48 k-points) and 3.6 min (bands at 98 k-points) on 16 vCPUs (AMD EPYC).", "Together these used 15 vCPU-hours."]}}